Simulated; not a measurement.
{"formula": "Lu2Zr2O7", "space_group": "C2/m", "property": "relaxed structure and formation energy", "method": {"name": "r²SCAN", "program": "dft", "known_error": "On oxides and halides in our tests, it missed measured formation enthalpies by 0.07 eV per atom and volumes by 1% on average. Its competing phases and elements may have used one too. Put on one zero, their energies agreed within 0.13 meV per atom in nine of ten, but about one magnetic run in fifty ended in another state."}, "notes": ["A learned potential took the relaxation's first steps, and DFT finished it. No distortion of lower symmetry was looked for, except any that an order of spins or orbitals brings, so the crystal may be unstable against one.", "The hull is built from a list of measured and predicted phases of these elements, in the same method. Most of those were relaxed by a learned potential and then loosely by DFT, which in a few left the potential's cell as it was.", "In our tests the cohesive energies of 22 transition metals missed by 0.4 eV per atom on average, and a compound carries its elements' errors in proportion.", "A label such as O1 counts that element's sites, in the structure's order.", "The formation energy is relative to hcp Lu (ferromagnetic in r²SCAN, unlike the real metal; the moments lower it by about 25 meV per atom), ω-Zr (lower in r²SCAN than its usual form) and O₂ molecules.", "The gap in r²SCAN is typically 20 to 30% too narrow, by our tests."], "caution": "Some of these results are doubtful; see the notes after them.", "structure": {"cell": {"a": 6.856, "b": 9.274, "c": 5.538, "beta": 100}, "sites": [["Lu", "4g", 0, 0.3102, 0], ["Zr", "4i", 0.2572, 0, 0.3993], ["O", "2c", 0, 0, 0.5], ["O", "4i", 0.4422, 0, 0.7356], ["O", "8j", 0.2323, 0.1775, 0.1991]], "relaxed_in": "r²SCAN", "before_relaxation": {"source": "a calculated one from the Alexandria database", "space_group": "C2/m", "cell": {"a": 6.885, "b": 9.359, "c": 5.587, "beta": 100.3}, "sites": [["Lu", "4g", 0, 0.3113, 0], ["Zr", "4i", 0.2573, 0, 0.3966], ["O", "2c", 0, 0, 0.5], ["O", "4i", 0.4415, 0, 0.7377], ["O", "8j", 0.2314, 0.1778, 0.1953]]}}, "values": {"formation_energy_eV_per_atom": -3.679, "energy_above_hull_meV_per_atom": 133, "cohesive_energy_eV_per_atom": 7.31, "band_gap_eV": 4.64, "gap_is_direct": false, "least_direct_gap_eV": 4.82, "density_g_per_cm3": 6.17, "volume_Å3_per_atom": 15.76, "magnetic_order": "none", "dimensions_of_bonding": 3, "is_polar": false, "nearest_neighbours_Å": {"Zr–O": 1.94, "Lu–O": 2.16}, "neighbours": {"Lu": "6 O (2 at 2.16, 2 at 2.28 and 2 at 2.30 Å)", "Zr": "5 O (4 at 1.94 to 2.06 and 1 at 2.31 Å) [ZrO₅ trigonal bipyramid]", "O1": "2 Zr at 1.94 Å (180° apart)", "O2": "2 Zr at 2.06 and 2.31 Å and 2 Lu at 2.28 Å", "O3": "1 Zr at 1.98 Å and 2 Lu at 2.16 and 2.30 Å"}, "shortest_distances_of_other_pairs_Å": {"Zr–Zr": 3.32, "Lu–Zr": 3.47, "Lu–Lu": 3.52}, "lowest_mixture_of_other_formulas": [{"formula": "Lu4Zr3O12", "space_group": "P-1", "share_of_atoms": 0.864, "formation_energy_eV_per_atom": -3.823, "structure_is_from": "the Materials Project"}, {"formula": "ZrO2", "space_group": "P2_1/c", "share_of_atoms": 0.136, "formation_energy_eV_per_atom": -3.742, "structure_is_from": "the Materials Project"}], "energy_above_that_mixture_meV_per_atom": 133}, "notes_on_the_results": {"notes": ["In a separate calculation of its elastic constants at 0 K, a strain lowered the structure's energy, so it came out mechanically unstable. These values are for it undistorted.", "Another structure of this formula, one built by analogy with a form of Gd₂Zr₂O₇, in space group Fd-3m, lies 26 meV per atom below the crystal. That structure has a formation energy of −3.704 eV per atom and 12.8 Å³ per atom, and is listed with 22 atoms in its primitive cell. On its own mesh of k-points, that structure's gap is 2.9 eV in r²SCAN.", "No moments survive from a start with parallel spins.", "The band gap is indirect, from the zone-boundary point k = (0, 1, 0.5) to Γ. The least direct gap lies at Γ. Here k is in the reciprocal axes of the conventional cell."]}, "run_times": {"relaxation_and_ground_state": ["The learned potential PET-MAD, first guess at the structure, which DFT may not use (11 atoms): 14 s on 4 vCPUs (Intel Xeon).", "r²SCAN single point, 2 runs (11 atoms): 14 s (60 k-points, spin-polarised) and 14 s (240 k-points) on 4 vCPUs (Intel Xeon).", "r²SCAN relaxation (11 atoms, 60 k-points, 6 steps): 11 s on 4 vCPUs (AMD EPYC).", "r²SCAN single point with band energies, 2 runs (11 atoms, 60 k-points): 8 s (bands at 20 k-points) and 15 s (bands at 127 k-points) on 4 vCPUs.", "Together these used 5.1 vCPU-minutes."]}}